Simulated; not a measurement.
{"formula": "NdP5", "space_group": "P2_1/m", "property": "Bader charges", "method": {"name": "r²SCAN, with Bader's analysis of the density", "program": "our DFT code", "known_error": "In our tests on ten compounds of lanthanides with 4f in the core, our DFT code's charge on the lanthanide was 0.03 to 0.08 e higher than VASP's, and no other element's differed by more."}, "notes": ["Sites are numbered by element in the order of the structure's list, and are given only where an element's atoms differ by 0.05 e or more.", "A Bader charge is not an oxidation state: in a salt it's usually smaller, and in an alloy it also counts how the atoms share the space.", "Our own script averages the atoms' charges, and gives any maximum of the density on a bond between two like atoms of a non-metal or metalloid to those atoms.", "The remaining notes are on the crystal's structure and ground state.", "Nd is calculated as trivalent, with its 4f electrons held in the core, so their moment and levels are left out. Its PAW file is pslibrary's, regenerated with an added f projector that was set by agreement with VASP."], "caution": "The crystal's structure or ground state is in some doubt; see the notes after the results.", "values": {"mean_charges_e": {"Nd": 1.8, "P": -0.36}, "charges_of_unlike_sites_e": {"P1": -0.49, "P2": -0.47, "P3": -0.19}, "mean_basin_volumes_Å3": {"Nd": 20.2, "P": 21.9}}, "structure": {"cell": {"a": 5.06, "b": 9.58, "c": 5.471, "beta": 102.19}, "sites": [["Nd", "2e", 0.0084, 0.25, 0.3491], ["P", "2e", 0.2924, 0.25, 0.9011], ["P", "4f", 0.2946, 0.5303, 0.4014], ["P", "4f", 0.3858, 0.5901, 0.0481]], "relaxed_in": "r²SCAN", "starting_structure": "a calculated one from the Materials Project"}, "ground_state": {"method": "r²SCAN", "program": "our DFT code", "energy_above_hull_meV_per_atom": 0, "magnetic_order_without_4f_moments": "none"}, "notes_on_the_results": {"notes": ["The remaining notes are on the crystal's structure and ground state.", "In r²SCAN, a gap as narrow as this crystal's is often half the real one, or less."]}, "run_times": {"this_property": ["Our DFT code, r²SCAN single point with Bader charges (12 atoms, 168 k-points): 25 s on 4 vCPUs (AMD EPYC)."]}}